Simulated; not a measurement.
{"formula": "Fe3Si", "space_group": "Fm-3m", "property": "relaxed structure and ground state", "method": {"name": "AM05", "program": "VASP 6.6.1", "in_general": "The crystal is relaxed with density functional theory in VASP, a plane-wave PAW code, using AM05, a GGA functional, with spin. DFT starts from a learned potential's guess (PET-MAD or PET-OMat) where that lies near the starting structure, and from the starting structure too where the guess goes far. A few collinear magnetic orders are tried wherever a moment survives, and the relaxation keeps the starting symmetry unless such an order lowers it. All this is at 0 K, for perfectly ordered crystals, without zero-point energy, spin–orbit coupling, a Hubbard U or long-range dispersion forces. VASP gives the energies, forces and stresses, and our own optimiser moves the atoms and the cell, with the stress corrected for the finite cutoff."}, "values": {"volume_Å3_per_atom": 10.52, "density_g_per_cm3": 7.72, "formation_energy_eV_per_atom": -0.382, "band_gap_eV": 0.0, "magnetic_order": "ferromagnetic", "net_spin_moment_μB_per_formula_unit": 4.79, "largest_atomic_spin_moment_μB": 2.47}, "structure": {"cell": {"a": 5.522}, "sites": [["Fe", "4a", 0, 0, 0], ["Fe", "8c", 0.25, 0.25, 0.25], ["Si", "4b", 0.5, 0.5, 0.5]], "relaxed_in": "AM05", "starting_structure": "a measured one from the Crystallography Open Database", "before_relaxation": {"space_group": "Fm-3m", "cell": {"a": 5.662}, "sites": [["Fe", "4a", 0, 0, 0], ["Fe", "8c", 0.25, 0.25, 0.25], ["Si", "4b", 0.5, 0.5, 0.5]]}}, "measured": ["Measured at an unlisted temperature: a = 5.662 Å (Buschow et al., Journal of Magnetism and Magnetic Materials, 1983; COD 9015475). The relaxed volume is 7.2% smaller."], "notes_on_the_results": {"notes": ["Relaxed Fe₃Si: space group Fm-3m, 4 atoms in the primitive cell, 10.52 Å³ per atom, 7.72 g/cm³", "Neighbours: Fe1 has 8 Fe at 2.39 Å and 6 Si at 2.76 Å. Fe2 has 10 Fe (4 at 2.39 and 6 at 2.76 Å) and 4 Si at 2.39 Å. Si has 14 Fe (8 at 2.39 and 6 at 2.76 Å). The shortest Si–Si distance is 3.90 Å.", "Formation energy: −0.382 eV per atom, from hcp Fe (space group P6_3/mmc, antiferromagnetic in AM05, unlike the real metal; AM05 puts this form 46 meV per atom lower than bcc Fe) and Si (space group Fd-3m).", "Magnetism: ferromagnetic, with a net moment of 4.79 μB per formula unit (μ₀M = 1.325 T). The moments within atomic spheres, whose radii are about 0.4 of each atom's shortest bond and so grow with it, are Fe1 2.47, Fe2 1.20, Si −0.04 μB.", "This is the lowest state found from 14 collinear starts. On the structure relaxed from parallel spins, rougher runs with fewer k-points give the states these energies in meV per Fe, by the share of pairs that are opposed: parallel, 0; 1/4 of Fe1–Fe2 at 2.39 Å, half of Fe2–Fe2 at 2.76 Å and half of Fe1–Fe1 at 3.91 Å, +52; 1/4 of Fe1–Fe2 at 2.39 Å, 1/3 of Fe2–Fe2 at 2.76 Å and half of Fe1–Fe1 at 3.91 Å, +60. With each relaxed and with the full k-points, the best other state lies 49 meV per Fe higher. The list leaves out further states, from +96 up.", "Band gap (AM05): none, so it is a metal. The density of states at the Fermi level, averaged over about 0.1 eV, is 0.85 per eV per atom. Its spin polarisation is 2%, in favour of the majority spin."]}, "run_times": {"this_calculation": ["VASP, AM05 single point, 16 runs: from 15 s (4 atoms, 8×8×8 k-mesh, light settings) to 5.3 min (4 atoms, 8×8×8 k-mesh, spin-polarised, light settings) on 16 vCPUs, summing to 16 min.", "VASP, AM05 single point (16 atoms, 128 k-points, spin-polarised, light settings): 5.0 min on 32 vCPUs (AMD EPYC).", "The learned potential PET-OMat, finite-difference Hessian to precondition DFT's relaxation, 3 runs: from 8 s (4 atoms) to 9 s (8 atoms) on 4 vCPUs (AMD EPYC), summing to 25 s.", "VASP, AM05 relaxation, 4 runs (spin-polarised): from 60 s (4 atoms, 432 k-points, 3 steps) to 4.4 min (8 atoms, 256 k-points, 4 steps) on 16 vCPUs, summing to 10 min.", "VASP, AM05 single point with band energies (4 atoms, 14×14×14 k-mesh, bands at 108 k-points, spin-polarised): 46 s on 16 vCPUs (Intel Xeon).", "Together these used 10 vCPU-hours."]}}